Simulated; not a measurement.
{"material": "amorphous Al₅₈B₄₂ oxynitride with 30% N", "family": "silicate glasses and oxynitrides", "design": {"base": "Al", "second": "B", "second_percent": 42, "third": null, "third_percent": 0, "fourth": null, "fourth_percent": 0, "nitrogen": 30}, "nominal_atomic_percent": {"Al": 25.17, "B": 18.23, "N": 16.98, "O": 39.62}, "method": "One cell of this glass, which learned potentials quenched from the melt and DFT then relaxed. One cell's values scatter about the glass's. Springs kept the hot anions from pairing. So fast a quench leaves more disorder than a real glass has, and the composition may really crystallise or unmix. VASP then calculated the cells in r²SCAN+rVV10 at one k-point, without spin. A cell counts as relaxed if no force is over 0.15 eV/Å. A learned potential proposes how the ions follow a strain or a field, and directions in which it slides are pinned. That can leave one cell's modulus a fifth too high. The moduli are Voigt's averages, an upper bound. Neighbours are counted within 1.32 times the cation's usual distance to its three nearest anions, and their means are over the cations. The mean bond length averages each kind of bond's median. The formation energy is from the elements' crystals and molecules, whose runs had their own cutoff and k-meshes, with no correction. The electrons' responses are plain r²SCAN's. The spectrum is of independent electrons on a finer mesh, with the empty bands raised by HSE06's shift. Tauc's line is fitted where α is 30,000 to 200,000 per cm, and no gap is given where it ends well below the cells' lowest transitions. The index is at 633 nm, from ε∞ in a finite field, with that spectrum's dispersion.", "check_against_measurements": {"summary": "Against measurements on dense films and bulk glasses of oxides and oxynitrides, this method's mean error, and its root-mean-square error in a change, were: density 1% low and 5% (45 cases); Young's modulus 18% low and 21% (29 cases); index 1% high and 3% (34 cases); dielectric constant κ 3% low and 37% (76 cases); Tauc gap 13% low and 23% (31 cases, and 1 with no value). Over amorphous materials of all sorts, they were 1% high and 2% for 50 bond lengths, and 1% high and 13% for 53 coordination numbers. No formation energy or thermal conductivity was compared.", "properties": {"density": {"bar": "met", "least_change_taken_as_resolved": "12%"}, "Young's modulus": {"bar": "missed, with an error in a change of 21% (23% among films), against a bar of 11% and 64% for predicting no change", "least_change_taken_as_resolved": "26%"}, "refractive index": {"bar": "missed, with an error in a change of 4.1% among films, against a bar of 3.5% and 19% for predicting no change", "least_change_taken_as_resolved": "7%"}, "dielectric constant κ": {"bar": "missed, with an error in a change of 37% (45% among films), against a bar of 15% and 90% for predicting no change", "least_change_taken_as_resolved": "57%"}, "Tauc gap": {"bar": "missed, with an error in a change of 23%, against a bar of 9% and 39% for predicting no change", "least_change_taken_as_resolved": "26%"}, "mean bond length": {"bar": "missed, with an error in a change of 2.7% among films, against a bar of 2% and 22% for predicting no change", "least_change_taken_as_resolved": "4%"}, "mean coordination number": {"bar": "missed, with an error in a change of 13% (15% among films), against a bar of 10% and 69% for predicting no change", "least_change_taken_as_resolved": "17%"}}}, "atoms_in_the_cell": {"Al": 24, "B": 18, "N": 16, "O": 39}, "density_g_per_cm3": 2.759, "youngs_modulus_gpa": 133.966, "mean_coordination": 3.833, "mean_bond_length_angstrom": 1.707, "formation_energy_ev_per_atom": -2.335, "static_dielectric_constant": 7.213, "refractive_index": 1.744, "tauc_gap_ev": 5.317, "bulk_modulus_gpa": 94.424, "shear_modulus_gpa": 53.012, "electronic_dielectric_constant": 2.982, "hse06_gap_between_levels_at_gamma_ev": 4.621, "failures": [], "structure_from_the_learned_potential": {"cubic_cell_side_angstrom": 10.074, "positions_angstrom": {"Al": [[2.12, 9.511, 5.493], [7.256, 9.548, 9.91], [0.1, 0.698, 9.125], [7.715, 2.434, 8.476], [6.986, 5.057, 9.241], [0.61, 3.954, 3.856], [5.612, 8.831, 5.654], [4.185, 6.594, 9.146], [2.654, 1.915, 3.09], [9.636, 3.74, 0.792], [3.004, 9.621, 9.179], [7.018, 7.807, 2.501], [0.169, 8.526, 0.545], [9.22, 2.044, 6.162], [9.69, 6.472, 7.938], [5.341, 2.974, 2.924], [3.603, 3.65, 4.97], [1.843, 6.684, 4.658], [6.669, 4.888, 4.211], [4.834, 9.936, 1.528], [1.327, 5.944, 0.545], [7.912, 6.657, 5.554], [9.282, 6.367, 2.682], [4.643, 5.652, 1.341]], "B": [[4.879, 2.76, 0.655], [8.319, 3.097, 3.0], [4.44, 0.633, 4.342], [9.013, 9.08, 2.531], [5.299, 1.115, 8.947], [0.848, 0.19, 3.138], [0.149, 8.403, 5.942], [2.648, 7.891, 2.057], [1.579, 2.674, 0.655], [0.913, 4.437, 6.377], [7.943, 0.084, 4.642], [3.208, 7.313, 7.259], [4.025, 0.598, 6.952], [4.893, 3.388, 7.963], [7.068, 7.529, 7.925], [4.486, 7.271, 3.507], [7.023, 3.96, 6.723], [3.231, 4.86, 6.88]], "N": [[9.589, 3.161, 2.607], [3.623, 6.003, 7.571], [7.079, 3.26, 3.356], [1.786, 0.59, 3.988], [6.247, 3.867, 8.015], [7.311, 4.991, 5.892], [3.072, 7.228, 3.287], [4.229, 2.035, 4.103], [9.351, 7.395, 6.418], [7.671, 6.418, 3.673], [4.082, 10.035, 5.633], [8.787, 7.906, 1.74], [3.888, 3.581, 6.968], [0.039, 9.873, 2.171], [2.19, 4.968, 5.803], [4.885, 3.925, 1.395]], "O": [[8.98, 9.617, 9.719], [5.313, 6.943, 2.375], [7.638, 2.7, 6.646], [2.264, 3.53, 3.623], [4.918, 4.532, 4.104], [6.422, 9.135, 1.339], [1.344, 9.65, 9.644], [5.199, 0.995, 7.535], [3.379, 8.808, 1.303], [8.95, 0.956, 4.853], [6.62, 8.43, 8.769], [2.875, 0.515, 7.659], [9.69, 5.469, 1.201], [8.013, 9.285, 3.513], [9.321, 1.643, 7.914], [4.586, 0.152, 9.73], [1.39, 7.504, 1.559], [0.261, 3.393, 5.596], [5.673, 6.041, 9.93], [0.494, 5.719, 3.796], [0.822, 8.212, 4.696], [5.223, 1.67, 1.473], [4.804, 9.891, 3.325], [0.292, 4.892, 7.473], [5.183, 7.516, 4.621], [2.467, 1.935, 1.332], [7.863, 6.402, 8.415], [8.193, 3.755, 9.728], [1.465, 4.057, 0.573], [4.685, 2.535, 9.296], [6.884, 9.983, 5.426], [0.401, 2.145, 0.1], [3.179, 6.088, 0.414], [6.649, 7.597, 6.618], [6.754, 1.135, 9.287], [2.673, 7.757, 6.121], [0.52, 6.995, 9.349], [3.586, 8.124, 8.387], [0.643, 9.519, 6.572]]}}, "structure_relaxed_by_dft": {"cubic_cell_side_angstrom": 10.057, "positions_angstrom": {"Al": [[2.12, 9.484, 5.49], [7.242, 9.543, 9.891], [0.107, 0.689, 9.087], [7.705, 2.431, 8.453], [6.977, 5.044, 9.235], [0.605, 3.936, 3.838], [5.606, 8.808, 5.653], [4.194, 6.604, 9.137], [2.66, 1.908, 3.088], [9.626, 3.728, 0.776], [2.998, 9.607, 9.176], [7.003, 7.808, 2.503], [0.171, 8.511, 0.538], [9.204, 2.04, 6.146], [9.668, 6.458, 7.925], [5.333, 2.956, 2.928], [3.589, 3.648, 4.959], [1.842, 6.666, 4.65], [6.659, 4.88, 4.19], [4.823, 9.916, 1.53], [1.324, 5.937, 0.535], [7.888, 6.654, 5.537], [9.271, 6.359, 2.675], [4.635, 5.642, 1.347]], "B": [[4.866, 2.754, 0.667], [8.308, 3.061, 2.983], [4.43, 0.618, 4.342], [8.996, 9.072, 2.519], [5.289, 1.121, 8.937], [0.838, 0.188, 3.158], [0.137, 8.391, 5.934], [2.642, 7.876, 2.053], [1.594, 2.672, 0.635], [0.913, 4.435, 6.361], [7.919, 0.092, 4.625], [3.211, 7.295, 7.244], [4.016, 0.606, 6.945], [4.883, 3.373, 7.963], [7.064, 7.517, 7.914], [4.482, 7.253, 3.507], [6.999, 3.961, 6.703], [3.244, 4.851, 6.875]], "N": [[9.577, 3.132, 2.586], [3.659, 5.995, 7.56], [7.071, 3.233, 3.363], [1.786, 0.589, 4.0], [6.231, 3.862, 8.003], [7.288, 4.991, 5.874], [3.072, 7.211, 3.278], [4.224, 2.024, 4.115], [9.324, 7.391, 6.413], [7.66, 6.409, 3.657], [4.074, 10.003, 5.637], [8.777, 7.897, 1.731], [3.876, 3.56, 6.959], [0.037, 9.872, 2.175], [2.19, 4.962, 5.802], [4.881, 3.917, 1.402]], "O": [[8.965, 9.609, 9.702], [5.314, 6.933, 2.37], [7.631, 2.709, 6.625], [2.261, 3.52, 3.618], [4.91, 4.525, 4.096], [6.412, 9.119, 1.331], [1.341, 9.626, 9.632], [5.193, 1.015, 7.523], [3.365, 8.806, 1.299], [8.926, 0.97, 4.821], [6.611, 8.416, 8.761], [2.863, 0.527, 7.656], [9.68, 5.452, 1.202], [7.981, 9.273, 3.498], [9.308, 1.641, 7.888], [4.578, 0.156, 9.716], [1.381, 7.489, 1.563], [0.251, 3.391, 5.578], [5.674, 6.031, 9.924], [0.492, 5.702, 3.791], [0.817, 8.196, 4.684], [5.203, 1.656, 1.492], [4.794, 9.856, 3.321], [0.289, 4.878, 7.464], [5.171, 7.494, 4.626], [2.469, 1.934, 1.333], [7.852, 6.378, 8.396], [8.186, 3.745, 9.707], [1.477, 4.059, 0.544], [4.666, 2.536, 9.289], [6.869, 9.967, 5.423], [0.412, 2.141, 0.075], [3.176, 6.09, 0.413], [6.632, 7.586, 6.607], [6.746, 1.144, 9.279], [2.656, 7.733, 6.107], [0.513, 6.99, 9.331], [3.568, 8.118, 8.376], [0.636, 9.514, 6.564]]}}, "run_times": ["melt and quench on the learned potential PET-MAD-S 1.6 (with VASP's single points, to correct its pressure), 6 runs (97 to 99 atoms): 6,428 to 7,538 s each on 4 vCPUs (AMD EPYC).", "r²SCAN+rVV10 relaxation in VASP, 6 runs (97 to 99 atoms): 246 to 533 s each on 16 vCPUs (AMD EPYC, Intel Xeon).", "r²SCAN response to a field in VASP, 4 runs (97 to 99 atoms): 298 to 829 s each on 16 vCPUs (AMD EPYC, Intel Xeon).", "r²SCAN+rVV10 force constants in VASP, 4 runs (97 to 99 atoms): 438 to 540 s each on 16 vCPUs (AMD EPYC, Intel Xeon).", "r²SCAN+rVV10 elastic constants in VASP, 6 runs (97 to 99 atoms): 464 to 1,943 s each on 16 vCPUs (AMD EPYC, Intel Xeon).", "HSE06 levels in VASP, 4 runs (97 to 99 atoms): 92 to 134 s each on 16 vCPUs (AMD EPYC).", "r²SCAN optical spectrum in VASP, 4 runs (97 to 99 atoms): 398 to 593 s each on 16 vCPUs (AMD EPYC)."]}